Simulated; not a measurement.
{"material": "P-6m2 MoC(11-20) on P-62m Pd₂Si(11-21)", "family": "joints between two conductors", "design": {"substrate": "Pd2Si", "film": "MoC", "fit": 1}, "method": "One abrupt interface between two stoichiometric slabs in vacuum, at 0 K, with the film strained to the substrate. Each crystal was relaxed beforehand in r²SCAN+rVV10 in VASP. The learned potential PET-MAD ranked its faces and endings, and with D3 chose the arrangement, and but for a ferromagnet set the film's thinning and inner displacements and each slab's far face, which DFT holds as they are. r²SCAN+rVV10 in our DFT code (PAW, 480 eV, dipole correction) relaxed up to 6 Å on each side of the interface, and the same atoms of each slab alone, for up to three pairs of endings. The values are those of the pair with the highest work of separation less what its two cuts cost in the potential.", "check_against_measurements": {"summary": "The works were compared with published values for 30 pairs. The 6 pairs of solid elements, whose values rest on estimated surface energies, were 0.27 J/m² off (root mean square), but the 24 of a metal on a carbide, nitride or boride, mostly measured as liquid drops and then raised by 28% (the median by which the solid metals' calculated surface energies exceed their liquids' measured surface tensions), were 1.3 J/m² too high on average, and their differences hardly beat predicting none (1.15 against 1.26 J/m²). The work functions of 41 faces, nearly all of elements, were 0.31 eV off, and 0.11 eV too low on average. Works between other compounds, and the distance, are unchecked. About a fifth of the library was added after this comparison: most of its magnets, ordered alloys and semimetals, every crystal of over 24 atoms, and those with Pr, Nd or a noble gas.", "properties": {"work of separation": {"bar": "missed, with an error in a change of 1.18 J/m², against a bar of 0.45 and 1.44 for predicting no change", "least_change_taken_as_resolved": "1.45 J/m²"}, "contact potential": {"bar": "missed, with an error in a change of 0.41 eV, against a bar of 0.30 and 0.82 for predicting no change", "least_change_taken_as_resolved": "0.45 eV"}}}, "warnings": ["Nothing tests whether the two crystals would react, or whether this interface could be grown. Other faces, endings or oxygen contents can give very different values."], "substrate": {"formula": "Pd2Si", "space_group": "P-62m", "lattice_lengths_A": [6.466, 6.466, 3.492], "face": "(11-21)", "cells_in_the_ending": 1, "outer_planes_before_relaxing": "Pd₂Si₂, Pd₃ at 0.6 Å, PdSi at 1.2 Å, Pd₂Si₂ at 2.5 Å", "bare_work_function_eV": 5.09}, "film": {"formula": "MoC", "space_group": "P-6m2", "lattice_lengths_A": [2.909, 2.909, 2.82], "face": "(11-20)", "cells_in_the_ending": 1, "outer_planes_before_relaxing": "MoC, MoC at 1.5 Å, MoC at 2.9 Å", "bare_work_function_eV": 4.27}, "fit": "8 cells of MoC(11-20) on 2 of Pd₂Si(11-21), with [1-103] along [11-2-6], in 106.6 Å² and 218 atoms; the film is strained by −1.8% and −4.5% in the plane and +1.9% along its normal", "values": {"work_of_separation_J_per_m2": 3.21, "shortest_distance_across_A": 1.87, "contact_potential_eV": -0.82}, "standard_errors": {}, "definitions": {"work_of_separation_J_per_m2": "The energy to part the interface into two relaxed slabs, with the film still strained.", "shortest_distance_across_A": "The shortest distance between an atom of the substrate and one of the film.", "contact_potential_eV": "The film's work function less the substrate's, on the bare faces that join."}, "search": ["the learned potential PET-MAD, with D3's dispersion, relaxed 32 placings, and has a work of separation of 3.34 J/m² for this one", "Pd₂Si ends, before relaxing and in one cell of its face, in Pd₂Si₂, Pd₃ at 0.6 Å, PdSi at 1.2 Å, Pd₂Si₂ at 2.5 Å", "MoC ends, before relaxing and in one cell of its face, in MoC, MoC at 1.5 Å, MoC at 2.9 Å"], "other_endings": [], "bonding": "shortest distance across 1.87 Å (C–Si, the film's atom first); contacts within 1.17 times their covalent radii and 0.7 Å of both atoms' shortest: C–Si 1.9 per nm² at 1.87–1.90 Å, C–Pd 4.7 per nm² at 2.13–2.17 Å, Mo–Si 4.7 per nm² at 2.48–2.89 Å, Mo–Pd 7.5 per nm² at 2.59–3.04 Å", "structure": {"cell_A": [[-6.163, 7.252, 0.0], [-8.534, -7.252, 0.0], [0.0, 0.0, 35.84]], "symbols": "Si Pd Pd Pd Pd Pd Pd Si Si Si Pd Pd Pd Pd Pd Pd Si Si Si Pd Pd Pd Pd Pd Pd Si Si Si Pd Pd Pd Pd Pd Pd Si Si Si Pd Pd Pd Pd Pd Pd Si Si Si Pd Pd Pd Pd Pd Pd Si Si Si Pd Pd Pd Pd Pd Pd Si Si Si Pd Pd Pd Pd Pd Pd Si Si Si Pd Pd Pd Pd Pd Pd Si Si Si Pd Pd Pd Pd Pd Pd Si Si Mo C Mo C Mo C Mo C Mo C Mo C Mo C Mo C Mo C Mo C Mo C Mo C Mo C Mo C Mo C Mo C Mo C Mo C Mo C Mo C Mo C Mo C Mo C Mo C Mo C Mo C Mo C Mo C Mo C Mo C Mo C Mo C Mo C Mo C Mo C Mo C Mo C Mo C Mo C Mo C Mo C Mo C Mo C Mo C Mo C Mo C Mo C Mo C Mo C Mo C Mo C Mo C Mo C Mo C Mo C Mo C Mo C Mo C Mo C Mo C Mo C Mo C Mo C Mo C", "substrate_atoms": 90, "positions_from_the_learned_potential_A": [[-14.1, -0.7, 6.67], [-12.59, -2.48, 6.65], [-10.81, -4.56, 7.15], [-6.86, 1.67, 7.09], [-9.07, -0.2, 7.09], [-7.85, -2.75, 7.65], [-4.55, 0.05, 7.65], [-10.41, -2.11, 7.58], [-4.75, 2.69, 7.58], [-9.72, -5.84, 8.84], [-14.32, -0.44, 9.07], [-3.99, 4.68, 9.43], [-9.81, -3.45, 9.51], [-3.53, 1.87, 9.51], [-9.7, -0.69, 9.83], [-6.29, 2.21, 9.83], [-12.21, -0.03, 10.13], [-6.53, 4.8, 10.13], [-11.38, -3.9, 11.29], [-1.25, 1.47, 11.32], [-14.16, -0.64, 11.79], [-11.45, -1.53, 11.84], [-5.18, 3.81, 11.84], [-3.93, 1.28, 12.23], [-9.17, -3.19, 12.23], [-6.52, 1.91, 12.41], [-9.32, -0.56, 12.35], [-4.53, 5.32, 13.69], [-11.48, -3.78, 13.82], [-9.59, -5.83, 14.14], [-5.84, 0.45, 14.14], [-7.97, -1.5, 14.09], [-5.65, 3.26, 14.56], [-10.75, -1.14, 14.56], [-9.32, -3.44, 14.76], [-3.64, 1.39, 14.72], [-7.37, -0.04, 16.07], [-13.13, -1.59, 16.2], [-3.37, 3.17, 16.82], [-9.0, -4.77, 16.88], [-2.27, 0.41, 16.45], [-8.39, -2.16, 16.63], [-5.03, 0.88, 16.67], [-10.81, -1.92, 16.91], [-5.78, 3.9, 17.15], [-6.75, -0.7, 6.67], [-5.24, -2.48, 6.65], [-9.63, 2.7, 7.15], [-8.04, -5.58, 7.09], [-1.72, -0.2, 7.09], [-6.66, 4.5, 7.65], [-11.9, 0.05, 7.65], [-3.07, -2.11, 7.58], [-5.94, -4.57, 7.58], [-8.54, 1.41, 8.84], [-6.97, -0.44, 9.07], [-5.17, -2.57, 9.43], [-8.62, 3.8, 9.51], [-10.88, 1.87, 9.51], [-2.35, -0.69, 9.83], [-7.48, -5.04, 9.83], [-4.87, -0.03, 10.13], [-7.72, -2.45, 10.13], [-10.19, 3.35, 11.29], [-8.6, 1.47, 11.32], [-6.81, -0.64, 11.79], [-4.11, -1.53, 11.84], [-6.37, -3.45, 11.84], [-11.28, 1.23, 12.23], [-7.94, 4.14, 12.26], [-7.66, -5.39, 12.37], [-1.98, -0.52, 12.47], [-5.66, -1.94, 13.68], [-10.31, 3.43, 13.67], [-8.62, 1.22, 14.2], [-13.1, 0.44, 14.17], [-6.85, 5.83, 14.35], [-6.86, -4.03, 14.64], [-3.46, -1.15, 14.49], [-8.2, 3.78, 14.74], [-10.98, 1.35, 14.84], [-8.53, -7.03, 16.06], [-5.61, -1.78, 16.16], [-10.21, 3.06, 16.39], [-7.42, 2.27, 16.49], [-9.76, 0.39, 16.9], [-8.13, 4.98, 16.87], [-12.56, 1.15, 16.81], [-3.82, -0.89, 17.74], [-6.46, -3.82, 17.05], [-3.38, -1.04, 29.19], [-1.59, -0.12, 29.11], [-4.25, -3.37, 27.79], [-8.54, 4.96, 27.79], [-3.41, -1.09, 26.31], [-1.55, -0.01, 26.31], [-4.24, -3.36, 24.84], [-8.54, 4.97, 24.83], [-3.41, -1.09, 23.36], [-1.54, -0.01, 23.35], [-4.25, -3.36, 21.88], [-8.55, 4.97, 21.88], [-3.41, -1.09, 20.41], [-1.54, -0.01, 20.34], [-2.59, 1.23, 18.95], [-8.6, 4.91, 19.0], [-7.65, -4.67, 29.19], [-5.86, -3.74, 29.11], [-8.51, -7.0, 27.79], [-12.81, 1.33, 27.79], [-7.68, -4.71, 26.31], [-5.82, -3.64, 26.31], [-8.51, -6.98, 24.84], [-12.81, 1.35, 24.83], [-7.68, -4.72, 23.34], [-5.82, -3.64, 23.36], [-8.5, -6.99, 21.84], [-12.82, 1.33, 21.86], [-7.67, -4.74, 20.36], [-5.82, -3.65, 20.38], [-6.85, -2.36, 18.99], [-12.81, 1.24, 18.95], [-6.94, 5.3, 29.19], [-13.68, -1.02, 29.11], [-7.8, 2.97, 27.79], [-5.93, 4.05, 27.79], [-6.96, 5.26, 26.31], [-13.64, -0.92, 26.31], [-7.8, 2.99, 24.84], [-5.94, 4.06, 24.83], [-6.97, 5.26, 23.34], [-13.64, -0.92, 23.35], [-7.8, 3.0, 21.89], [-5.95, 4.07, 21.87], [-6.98, 5.26, 20.38], [-13.65, -0.94, 20.32], [-8.49, -6.96, 18.8], [-5.97, 4.01, 19.01], [-11.21, 1.68, 29.19], [-9.41, 2.6, 29.11], [-12.07, -0.65, 27.79], [-10.2, 0.43, 27.79], [-11.23, 1.63, 26.31], [-9.37, 2.7, 26.31], [-12.06, -0.64, 24.84], [-10.2, 0.44, 24.83], [-11.24, 1.62, 23.34], [-9.38, 2.71, 23.36], [-12.07, -0.65, 21.87], [-10.22, 0.43, 21.89], [-11.24, 1.61, 20.39], [-9.4, 2.71, 20.38], [-4.29, -3.35, 18.92], [-10.19, 0.38, 19.04], [-4.33, 4.4, 29.19], [-11.07, -1.93, 29.11], [-5.19, 2.07, 27.79], [-3.33, 3.15, 27.79], [-4.36, 4.35, 26.31], [-11.03, -1.83, 26.31], [-5.19, 2.08, 24.84], [-3.33, 3.16, 24.83], [-4.36, 4.35, 23.35], [-11.03, -1.83, 23.36], [-5.19, 2.09, 21.9], [-3.32, 3.15, 21.88], [-4.36, 4.34, 20.4], [-11.03, -1.85, 20.4], [-12.01, -0.66, 18.91], [-3.37, 3.11, 19.0], [-8.6, 0.77, 29.19], [-6.8, 1.69, 29.11], [-9.46, -1.56, 27.79], [-7.59, -0.48, 27.79], [-8.62, 0.73, 26.31], [-6.77, 1.8, 26.31], [-9.46, -1.54, 24.84], [-7.59, -0.47, 24.83], [-8.63, 0.72, 23.36], [-6.77, 1.8, 23.37], [-9.46, -1.55, 21.9], [-7.6, -0.47, 21.93], [-8.63, 0.73, 20.44], [-6.78, 1.81, 20.41], [-7.83, 3.0, 18.97], [-7.61, -0.51, 19.18], [-10.26, -3.76, 29.19], [-8.46, -2.84, 29.11], [-2.59, 1.16, 27.79], [-9.25, -5.01, 27.79], [-10.28, -3.81, 26.31], [-8.43, -2.73, 26.31], [-2.58, 1.17, 24.84], [-9.25, -5.0, 24.83], [-10.28, -3.82, 23.35], [-8.42, -2.74, 23.37], [-2.57, 1.17, 21.87], [-9.25, -5.01, 21.86], [-10.28, -3.82, 20.39], [-8.42, -2.77, 20.42], [-9.42, -1.49, 19.02], [-9.26, -5.07, 19.0], [-5.99, -0.14, 29.19], [-4.2, 0.79, 29.11], [-6.85, -2.47, 27.79], [-4.99, -1.39, 27.79], [-6.02, -0.18, 26.31], [-4.16, 0.89, 26.31], [-6.85, -2.45, 24.84], [-4.99, -1.37, 24.83], [-6.02, -0.18, 23.36], [-4.15, 0.89, 23.36], [-6.85, -2.46, 21.89], [-4.98, -1.38, 21.91], [-6.02, -0.17, 20.46], [-4.15, 0.89, 20.42], [-5.21, 2.08, 19.0], [-5.0, -1.43, 19.09]], "relaxed_positions_A": [[-14.1, -0.7, 6.67], [-12.59, -2.48, 6.65], [-10.81, -4.56, 7.15], [-6.86, 1.67, 7.09], [-9.07, -0.2, 7.09], [-7.85, -2.75, 7.65], [-4.55, 0.05, 7.65], [-10.41, -2.11, 7.58], [-4.75, 2.69, 7.58], [-9.72, -5.84, 8.84], [-14.32, -0.44, 9.07], [-3.99, 4.68, 9.43], [-9.81, -3.45, 9.51], [-3.53, 1.87, 9.51], [-9.7, -0.69, 9.83], [-6.29, 2.21, 9.83], [-12.21, -0.03, 10.13], [-6.53, 4.8, 10.13], [-11.38, -3.9, 11.29], [-1.25, 1.47, 11.32], [-14.16, -0.64, 11.79], [-11.45, -1.53, 11.84], [-5.18, 3.81, 11.84], [-3.92, 1.29, 12.24], [-9.16, -3.21, 12.26], [-6.51, 1.91, 12.37], [-9.33, -0.55, 12.34], [-4.55, 5.35, 13.69], [-11.48, -3.73, 13.83], [-9.57, -5.77, 14.17], [-5.86, 0.49, 14.11], [-8.02, -1.47, 14.1], [-5.67, 3.31, 14.58], [-10.79, -1.08, 14.57], [-9.33, -3.4, 14.82], [-3.65, 1.43, 14.71], [-7.38, 0.02, 16.03], [-13.13, -1.59, 16.25], [-3.34, 3.18, 16.89], [-8.95, -4.72, 16.97], [-2.3, 0.49, 16.45], [-8.32, -2.11, 16.68], [-5.11, 1.0, 16.63], [-10.76, -1.93, 16.85], [-5.79, 3.89, 17.15], [-6.75, -0.7, 6.67], [-5.24, -2.48, 6.65], [-9.63, 2.7, 7.15], [-8.04, -5.58, 7.09], [-1.72, -0.2, 7.09], [-6.66, 4.5, 7.65], [-11.9, 0.05, 7.65], [-3.07, -2.11, 7.58], [-5.94, -4.57, 7.58], [-8.54, 1.41, 8.84], [-6.97, -0.44, 9.07], [-5.17, -2.57, 9.43], [-8.62, 3.8, 9.51], [-10.88, 1.87, 9.51], [-2.35, -0.69, 9.83], [-7.48, -5.04, 9.83], [-4.87, -0.03, 10.13], [-7.72, -2.45, 10.13], [-10.19, 3.35, 11.29], [-8.6, 1.47, 11.32], [-6.81, -0.64, 11.79], [-4.11, -1.53, 11.84], [-6.37, -3.45, 11.84], [-11.29, 1.25, 12.24], [-7.95, 4.14, 12.28], [-7.66, -5.39, 12.37], [-1.99, -0.52, 12.47], [-5.69, -1.91, 13.66], [-10.33, 3.47, 13.71], [-8.66, 1.25, 14.21], [-13.12, 0.46, 14.19], [-6.86, 5.86, 14.36], [-6.89, -3.98, 14.64], [-3.45, -1.1, 14.48], [-8.22, 3.85, 14.77], [-11.02, 1.4, 14.85], [-8.55, -7.0, 16.1], [-5.62, -1.76, 16.12], [-10.16, 3.07, 16.43], [-7.48, 2.33, 16.49], [-9.78, 0.39, 16.93], [-8.21, 5.07, 16.97], [-12.56, 1.12, 16.86], [-3.97, -0.78, 17.69], [-6.39, -3.83, 17.03], [-3.37, -1.06, 29.24], [-1.58, -0.14, 29.15], [-4.24, -3.39, 27.84], [-8.53, 4.94, 27.84], [-3.4, -1.11, 26.36], [-1.54, -0.04, 26.36], [-4.23, -3.38, 24.89], [-8.53, 4.95, 24.88], [-3.4, -1.12, 23.4], [-1.53, -0.03, 23.4], [-4.24, -3.39, 21.93], [-8.53, 4.95, 21.91], [-3.41, -1.12, 20.44], [-1.53, -0.04, 20.38], [-2.59, 1.18, 18.99], [-8.59, 4.82, 19.05], [-7.64, -4.69, 29.24], [-5.85, -3.77, 29.15], [-8.5, -7.02, 27.84], [-12.8, 1.31, 27.84], [-7.66, -4.74, 26.36], [-5.81, -3.66, 26.36], [-8.5, -7.01, 24.89], [-12.8, 1.32, 24.88], [-7.67, -4.75, 23.39], [-5.81, -3.67, 23.41], [-8.5, -7.02, 21.9], [-12.81, 1.31, 21.9], [-7.66, -4.77, 20.41], [-5.81, -3.69, 20.45], [-6.88, -2.44, 19.03], [-12.81, 1.18, 18.99], [-6.93, 5.28, 29.24], [-13.67, -1.05, 29.15], [-7.79, 2.95, 27.84], [-5.92, 4.03, 27.84], [-6.95, 5.24, 26.36], [-13.63, -0.94, 26.36], [-7.79, 2.97, 24.89], [-5.92, 4.04, 24.88], [-6.96, 5.23, 23.39], [-13.63, -0.94, 23.4], [-7.79, 2.97, 21.93], [-5.93, 4.05, 21.91], [-6.96, 5.22, 20.4], [-13.62, -0.96, 20.37], [-8.48, -7.0, 18.84], [-5.96, 3.93, 19.04], [-11.2, 1.66, 29.24], [-9.4, 2.58, 29.15], [-12.06, -0.68, 27.84], [-10.19, 0.4, 27.84], [-11.22, 1.61, 26.36], [-9.36, 2.68, 26.36], [-12.05, -0.66, 24.89], [-10.19, 0.42, 24.88], [-11.23, 1.6, 23.4], [-9.36, 2.69, 23.41], [-12.06, -0.67, 21.91], [-10.2, 0.41, 21.92], [-11.23, 1.59, 20.42], [-9.39, 2.68, 20.43], [-4.28, -3.42, 18.96], [-10.21, 0.32, 19.05], [-4.32, 4.37, 29.24], [-11.06, -1.95, 29.15], [-5.18, 2.04, 27.84], [-3.32, 3.12, 27.84], [-4.35, 4.33, 26.36], [-11.02, -1.85, 26.36], [-5.18, 2.06, 24.89], [-3.32, 3.14, 24.88], [-4.35, 4.32, 23.4], [-11.02, -1.85, 23.41], [-5.18, 2.06, 21.94], [-3.31, 3.13, 21.92], [-4.35, 4.31, 20.44], [-11.03, -1.87, 20.45], [-12.01, -0.71, 18.94], [-3.36, 3.06, 19.05], [-8.59, 0.75, 29.24], [-6.79, 1.67, 29.15], [-9.45, -1.58, 27.84], [-7.58, -0.5, 27.84], [-8.61, 0.7, 26.36], [-6.76, 1.78, 26.36], [-9.45, -1.57, 24.89], [-7.58, -0.49, 24.88], [-8.62, 0.7, 23.4], [-6.76, 1.78, 23.41], [-9.45, -1.57, 21.95], [-7.58, -0.49, 21.94], [-8.62, 0.69, 20.45], [-6.77, 1.78, 20.46], [-7.83, 2.94, 18.99], [-7.61, -0.57, 19.13], [-10.25, -3.78, 29.24], [-8.45, -2.86, 29.15], [-2.58, 1.14, 27.84], [-9.24, -5.03, 27.84], [-10.27, -3.83, 26.36], [-8.42, -2.76, 26.36], [-2.57, 1.15, 24.89], [-9.24, -5.02, 24.88], [-10.28, -3.84, 23.4], [-8.41, -2.76, 23.42], [-2.57, 1.14, 21.92], [-9.24, -5.03, 21.91], [-10.27, -3.85, 20.44], [-8.41, -2.79, 20.48], [-9.43, -1.56, 19.05], [-9.26, -5.12, 19.04], [-5.98, -0.16, 29.24], [-4.19, 0.77, 29.15], [-6.84, -2.49, 27.84], [-4.97, -1.41, 27.84], [-6.01, -0.2, 26.36], [-4.15, 0.87, 26.36], [-6.84, -2.47, 24.89], [-4.98, -1.4, 24.88], [-6.01, -0.21, 23.41], [-4.14, 0.87, 23.41], [-6.84, -2.49, 21.95], [-4.98, -1.41, 21.93], [-6.03, -0.22, 20.47], [-4.15, 0.87, 20.46], [-5.18, 2.04, 19.03], [-4.99, -1.5, 19.08]], "largest_force_eV_per_A": 0.12}, "run_times": ["structure search with the learned potential PET-MAD and D3 (218 atoms): 405 s on 16 vCPUs (Intel Xeon).", "r²SCAN+rVV10 relaxation of a slab in our DFT code, 3 runs (90 to 218 atoms): 48 to 1,976 s each on 16 vCPUs (AMD EPYC, Intel Xeon).", "r²SCAN+rVV10 single point of a slab in our DFT code (218 atoms): 444 s on 60 vCPUs (Intel Xeon).", "r²SCAN+rVV10 single point of a slab in our DFT code, 2 runs (90 to 128 atoms): 79 to 121 s each on 16 vCPUs (AMD EPYC)."]}